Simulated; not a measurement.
{"step": "CH3CHCH2* → CH3CHCH* + H*", "face": "Rh(111)", "about": "Part of a network of reactions for the thermal atomic layer deposition of Rh on itself. The slab was cut from the crystal at rev-vdW-DF2's lattice (a = 3.811 Å), and is 6.6 Å thick, with its lowest 50% of atoms held. In rev-vdW-DF2's tests of this slab with Cl, CO and an adatom, a finer k-mesh than the energies' moved an energy of adsorption by up to 0.01 eV (0.6%), a wider cell (where the site was the same) by 0.04 eV (2.1%), and more held layers by 0.06 eV (3.0%), where the percentages are of those energies' mean size. The clean slab has no moment in rev-vdW-DF2, but r²SCAN+rVV10 has a magnetic state that is 3 meV an atom lower, which isn't used.", "method": "Plane-wave PAW DFT in our DFT code. rev-vdW-DF2 made the structures and vibrations, from starts that learned potentials proposed, and r²SCAN+rVV10, optB88-vdW and RPBE are single points on those structures. optB88-vdW is close kin to rev-vdW-DF2, so their agreement shows little, and RPBE has no dispersion, so it binds large fragments too weakly. A star marks what is adsorbed. Each fragment is alone in its cell on a clean face, where a film that grows is crowded and rough. Energies are electronic, with no zero-point energy unless they say so. The slab is Rh64, with its lowest 32 atoms held, in a cell of 1.01 nm² by 25 Å, with a dipole correction. Its k-mesh is 2×2 shifted for structures and 3×3 shifted for energies, which are extrapolated from a Gaussian smearing of 0.2 eV. Each energy had a search for lower electronic states. rev-vdW-DF2's also tested for a magnet, and the other methods have spin only where it found one. Wavenumbers are with the slab held still, so by the reduced mass the stretch of a bond to one of its atoms is too low, by up to about half where that atom is much the lighter. Reactants and products are each at their lowest found, and apart, from runs that aren't among those timed here. Free molecules and solids were relaxed in rev-vdW-DF2 too, in cells and meshes of their own, and each method has one cutoff for them and the slab. Atoms count as bonded within 1.22 times the sum of their covalent radii plus 0.1 Å, and hollows of different stacking aren't told apart.", "search": "The learned potential PET-MAD began 18 scans and 40 guesses with the bonds half made, and refined the lowest, which it also tried at 24 other places. Another learned potential climbed from 32 copies of the lowest tops. DFT tried 4 of the lowest paths, and a lower one may exist. Moves between sites and conformers are taken to be faster than the step. One calculator jumped between all these structures, which is the likely cause of any warning on its trajectory's energy.", "known_errors": ["Against 15 barriers of small molecules on Ru, Rh, Ir and NiAl, derived from measurements (three are those of functionals that match molecular beams, one of them RPBE), the mean absolute error was 0.41 eV (46% of the mean size) in rev-vdW-DF2, 0.50 (55%) in r²SCAN+rVV10, 0.35 (39%) in optB88-vdW and 0.16 (18%) in RPBE. On average rev-vdW-DF2 put the 7 from the gas 0.56 eV (77%) too low, the 5 splittings on the surface 0.29 eV (31%) too low and the 3 recombinations 0.28 eV (22%) too high. In rev-vdW-DF2, 29 differences between them of over 0.2 eV (0.87 on average) were 58% off, and 86% had the right sign. So rev-vdW-DF2 missed our pass mark (0.2 eV and 25%, with differences under 50% off and 85% right in sign). RPBE met it. Trends between faces are barely tested. No measured case had a halogen, a precursor or a large ligand, or was on Mo or a silicide.", "A random 162 steps were searched again on PET-MAD alone, about three times as hard and from another seed. In rev-vdW-DF2 its top was over 0.1 eV lower (about 14% of a typical barrier) in 24, and that much higher in 11. Only 10 of the lower ones were converged saddles that lead to the products, and those were at most 0.5 eV lower.", "As a test of the program alone, VASP made r²SCAN+rVV10 single points on the same structures for 1099 steps of smaller fragments without spin. Its barriers differed from our DFT code's by a mean 0.004 eV (0.6% of their mean size), and by at most 0.03."], "outcome": "The top is a saddle that was converged on DFT's forces, with a negative curvature along its mode. DFT relaxations from its two sides gave the structures before and after it. Those could stop at 0.05 eV/Å, so either may be a shelf and no true minimum.", "top_above_the_reactants_eV": {"rev-vdW-DF2": 0.44, "r²SCAN+rVV10": 0.41, "optB88-vdW": 0.57, "RPBE": 0.55, "range": "0.16 eV, 32% of their mean size (0.16 eV without RPBE)"}, "top_above_the_free_molecule_eV": {"rev-vdW-DF2": -0.84, "r²SCAN+rVV10": -1.13, "optB88-vdW": -0.69, "RPBE": 0.26, "range": "1.39 eV, 190% of their mean size (0.44 eV without RPBE)", "signs": "differ, but only by RPBE's"}, "reaction_energy_eV": {"rev-vdW-DF2": -0.14, "r²SCAN+rVV10": -0.22, "optB88-vdW": 0.01, "RPBE": -0.02, "range": "0.23 eV, of values near zero (0.23 eV without RPBE)", "signs": "too near zero to tell"}, "rates": {"about": "By transition-state theory, at kT/h over the highest in free energy of the top and the two sides, with no tunnelling, diffusion or count of equivalent paths. Where two fragments meet, a constant is per site, and is to be multiplied by both coverages. The adsorbate's atoms vibrate harmonically on a rigid slab, with imaginary modes and those under 50 cm⁻¹ raised to that, which understates the entropy of what is loosely bound.", "°C": [200, 300, 400], "forward": {"rev-vdW-DF2_zero_point_change_to_the_top_eV": -0.17, "rev-vdW-DF2_prefactor_over_the_top_at_300_°C_per_s": "3.8e+12", "log10_rate_constant_per_s": {"rev-vdW-DF2": [9.7, 10.3, 10.7], "r²SCAN+rVV10": [10.0, 10.5, 10.9], "optB88-vdW": [8.3, 9.1, 9.7], "RPBE": [8.5, 9.3, 9.8], "range": [1.7, 1.4, 1.2], "range_without_RPBE": [1.7, 1.4, 1.2]}}, "backward": {"rev-vdW-DF2_zero_point_change_to_the_top_eV": 0.01, "rev-vdW-DF2_prefactor_over_the_top_at_300_°C_per_s": "1.5e+13", "log10_rate_constant_per_s": {"rev-vdW-DF2": [6.9, 8.1, 8.9], "r²SCAN+rVV10": [6.3, 7.6, 8.4], "optB88-vdW": [7.0, 8.2, 9.0], "RPBE": [7.0, 8.1, 8.9], "range": [0.7, 0.6, 0.6], "range_without_RPBE": [0.7, 0.6, 0.6]}}, "from_the_gas": {"about": "Of an ideal gas that is trapped at every collision, and then either leaves or takes this step, on 15 sites a nm².", "collisions_per_site_and_s_at_10_Pa": [12000.0, 11000.0, 10000.0], "log10_chance_per_collision": {"rev-vdW-DF2": [0.0, 0.0, 0.0], "r²SCAN+rVV10": [0.0, 0.0, 0.0], "optB88-vdW": [0.0, 0.0, 0.0], "RPBE": [-6.0, -5.6, -5.3], "range": [6.0, 5.6, 5.3], "range_without_RPBE": [0.0, 0.0, 0.0]}}}, "in_rev-vdW-DF2": {"apart": {"CH3CHCH2*": "C to 1 Rh (×2)", "CH3CHCH*": "C to 3 Rh; H to 1 Rh; C to 1 Rh", "H*": "H to 3 Rh"}, "along_the_path": {"before": {"eV_against_the_top_on_the_structures_mesh": -0.4, "parting_C1–H2_Å": 1.1, "bonded": "C to 1 Rh (×2)"}, "top": {"eV_against_the_top_on_the_structures_mesh": 0.0, "parting_C1–H2_Å": 1.59, "bonded": "C to 3 Rh; H to 1 Rh; C to 1 Rh"}, "after": {"eV_against_the_top_on_the_structures_mesh": -0.57, "parting_C1–H2_Å": 3.07, "bonded": "C to 3 Rh; H to 3 Rh; H to 1 Rh; C to 1 Rh"}}, "at_the_top": {"bonds_to_the_slab_Å": {"C1–Rh(s)": [2.04, 2.17, 2.33], "H2–Rh(s)": [1.62], "C4–Rh(s)": [2.16]}, "own_bonds_Å": {"C1–H3": 1.13, "C1–C4": 1.44, "C4–H5": 1.1, "C4–C6": 1.5, "C6–H7": 1.1, "C6–H8": 1.1, "C6–H9": 1.1}, "bader_charge_e": -0.13, "bader_charges_e": {"C1": -0.26, "H2": 0.01, "H3": 0.05, "C4": -0.05, "H5": 0.04, "C6": 0.03, "H7": 0.02, "H8": 0.01, "H9": 0.01}, "work_function_eV": {"clean": 5.43, "with_it": 4.74}, "d_band_centre_of_the_bonded_atoms_when_clean_eV": -1.77, "largest_move_of_a_slab_atom_Å": 0.16, "wavenumbers_cm-1": "781i 52 135 184 215 242 342 368 448 579 802 838 908 991 1024 1136 1165 1331 1349 1415 1429 1867 2611 2909 2977 2994 3011", "structure_Å": "C1 0.00 0.00 1.58; H2 1.28 -0.91 1.78; H3 -0.85 -0.63 1.99; C4 0.16 1.27 2.22; H5 1.19 1.60 2.42; C6 -0.87 1.81 3.17; H7 -0.88 2.91 3.17; H8 -1.88 1.46 2.91; H9 -0.64 1.49 4.21; Rh(s) 1.22 -0.80 0.16; Rh(s) -0.18 1.58 0.11; Rh(s) -1.54 -0.79 0.02"}}, "notes": ["No barrier was sought between the gas and its adsorbed state."], "run_times": ["a search for a fragment's poses with the learned potential PET-MAD (73 atoms): 156 s on 16 vCPUs (AMD EPYC).", "a search for a step's saddles with the learned potential PET-MAD (73 atoms): 1,203 s on 16 vCPUs (AMD EPYC).", "rev-vdW-DF2 search for a saddle and its ends in our DFT code, with the learned potential PET-MAD choosing the steps, 2 runs (73 atoms): 442 to 759 s each on 16 vCPUs (AMD EPYC).", "rev-vdW-DF2 relaxation of a slab in our DFT code (64 atoms): 27 s on 16 vCPUs (AMD EPYC).", "rev-vdW-DF2 single point on a slab in our DFT code, with a search for lower electronic states, 3 runs (64 to 73 atoms): 18 to 289 s each on 16 vCPUs (AMD EPYC).", "r²SCAN+rVV10 single point on a slab in our DFT code, with a search for lower electronic states, 2 runs (64 to 73 atoms): 101 to 212 s each on 16 vCPUs (AMD EPYC).", "optB88-vdW single point on a slab in our DFT code, with a search for lower electronic states, 2 runs (64 to 73 atoms): 40 to 63 s each on 16 vCPUs (AMD EPYC).", "RPBE single point on a slab in our DFT code, with a search for lower electronic states, 2 runs (64 to 73 atoms): 29 to 69 s each on 16 vCPUs (AMD EPYC).", "searches for saddles and their ends with a learned potential, and not DFT (73 atoms): 12 s on one shared H100.", "rev-vdW-DF2 force constants of an adsorbate by finite differences in our DFT code, 2 runs (73 atoms): 683 to 740 s each on 16 vCPUs (AMD EPYC)."]}